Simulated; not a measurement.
{"formula": "ScSiTe3", "space_group": "P-31m", "property": "point defect", "of": {"defect": "Se on Te's site"}, "method": {"name": "HSE06 supercell at one k-point, with the atoms held where r²SCAN+rVV10 left them after a search in PBEsol, and corrected for its size", "program": "VASP 6.6.1, with our DFT code for the band gap and the permittivities, and pydefect 0.10.1 for the correction", "known_error": "This sort of defect wasn't checked systematically, but donors' levels deeper than 0.1 eV were 0.3 eV from measured ones on average, and anion vacancies' 0.5 eV."}, "notes": ["Charges from +2 to −2 were calculated, in a supercell of 50 atoms whose images lie 10.0 Å apart. There, at one mean-value k-point, away from Γ, VASP relaxed 15 defect structures with PBEsol, and then, with r²SCAN+rVV10, the best at each charge that the defect held. A relaxation stops, often at its first step in the second functional, once it is predicted to gain under 4 meV more in the first or 8 meV in the second, and that gain is counted. One that runs out of steps may have up to 50 meV left. The size correction (after Kumagai and Oba) uses a static permittivity of 7.0 to 15.7 by axis.", "An electron that might trap itself beside it wasn't sought. Only the nearest neighbours are listed, so longer bonds may be left out.", "The remaining notes are on the crystal's structure and ground state.", "Without spin–orbit coupling, a narrow gap in r²SCAN+rVV10 of a compound of Sb, Te, Hg or Tl can be too wide as well as too narrow.", "With spin–orbit coupling a gap in r²SCAN+rVV10 is usually too narrow, so it needn't be nearer the real one than the gap without."], "structure": {"cell": {"a": 7.023, "c": 7.161}, "sites": [["Sc", "2c", "1/3", "2/3", 0], ["Si", "2e", 0, 0, 0.1596], ["Te", "6k", 0.3433, 0, 0.2591]], "relaxed_in": "r²SCAN+rVV10", "starting_structure": "a guess, made by putting other elements into another crystal's structure, and relaxing or resizing it with learned potentials"}, "values": {"host_band_gap_eV": 1.24, "stable_charges": [0], "transition_levels": []}, "ground_state": {"method": "r²SCAN+rVV10", "program": "our DFT code", "energy_above_hull_meV_per_atom": 0, "magnetic_order": "none"}, "notes_on_the_results": {"notes": ["VASP then ran HSE06 on one of the defect's structures and on the perfect cell, with the atoms held. Those are the states that were stable in r²SCAN or might become so, and the hybrid hasn't tested any other charge. The valence-band top is the perfect cell's highest level, moved by r²SCAN's step from its k-point to the true top, and the gap of 1.2 eV is HSE06's by our DFT code. These values leave out spin–orbit coupling, which narrows the ground state's gap by 0.24 eV.", "The defect is neutral at every Fermi level, with no level found in the gap. No positive state was found to be stable in the gap. No negative state was found to be stable in the gap.", "Counting from the valence-band top, the study from r²SCAN+rVV10's energies, in the same gap, has no level in the gap.", "At a charge of 0, it has 1 Si at 2.31 Å and 2 Sc at 2.76 Å, where Te had 1 Si at 2.51 Å and 2 Sc at 2.96 Å, and lies 0.3 Å off the site."]}, "run_times": {"this_property": ["Our DFT code, r²SCAN single point, 2 runs (10 atoms): 10 s (150 k-points) and 14 s (4×4×4 k-mesh) on 4 vCPUs.", "Our DFT code, r²SCAN single point with band energies (10 atoms, 81 k-points, bands at 66 k-points): 8 s on 16 vCPUs (AMD EPYC).", "Our DFT code, r²SCAN single point with band energies, 4 runs (10 atoms): from 11 s (4×4×4 k-mesh, bands at 4 k-points) to 22 s (81 k-points, bands at 35 k-points) on 4 vCPUs, summing to 62 s.", "Our DFT code, HSE06 single point with band energies (10 atoms, 4×4×4 k-mesh, bands at 4 k-points): 1.7 min on 16 vCPUs (AMD EPYC).", "Our DFT code, r²SCAN DFPT Γ-point phonons, permittivity and Born charges with their ground state (10 atoms, 81 k-points, further k-points of its own for the field's response): 59 s on 16 vCPUs (AMD EPYC).", "pydefect, finite-size charge corrections, 12 runs: 2 to 5 s each on 4 vCPUs (AMD EPYC), summing to 31 s.", "Its runs, timed or not, include those on the perfect crystal, and the semilocal search for the defect's structures."]}}